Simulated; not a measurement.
{"formula": "Ba2PtH6", "space_group": "Cmce", "property": "relaxed structure and formation energy", "method": {"name": "r²SCAN", "program": "dft", "known_error": "On compounds other than oxides and halides in our tests, it missed measured formation enthalpies by 0.06 eV per atom and volumes by 1.6% on average. Its competing phases and elements may have used any of our builds. Put on one zero, their energies agreed within 0.13 meV per atom in nine of ten, but about one magnetic run in fifty ended in another state."}, "notes": ["A learned potential took the relaxation's first steps, and DFT finished it. No distortion of lower symmetry was looked for, except any that an order of spins or orbitals brings, so the crystal may be unstable against one.", "The values with spin–orbit coupling rest on a further run, with no atom moved. All the others leave it out.", "The hull is built from a list of measured and predicted phases of these elements, in the same method. Most of those were relaxed by a learned potential and then loosely by DFT, which in a few left the potential's cell as it was.", "In our tests the cohesive energies of 22 transition metals missed by 0.4 eV per atom on average, and a compound carries its elements' errors in proportion.", "The formation energy leaves out zero-point energy, which matters with so much hydrogen.", "A label such as H1 counts that element's sites, in the structure's order.", "Through its 12 H, Ba shares faces with 5 Ba, edges with 4 Ba and 4 Pt, and corners with 8 Ba. Through its 4 H, Pt shares edges with 8 Ba.", "The formation energy is relative to bcc Ba, fcc Pt and H₂ molecules.", "Our list of phases has no other structure of this formula, so none was compared.", "The gap in r²SCAN is typically 20 to 30% too narrow, by our tests."], "values": {"formation_energy_eV_per_atom": -0.671, "energy_above_hull_meV_per_atom": 0, "cohesive_energy_eV_per_atom": 3.31, "band_gap_eV": 2.1, "gap_is_direct": false, "least_direct_gap_eV": 2.13, "density_g_per_cm3": 6.07, "volume_Å3_per_atom": 14.46, "magnetic_order": "none", "formation_energy_with_spin_orbit_eV_per_atom": -0.666, "band_gap_with_spin_orbit_eV": 2.02, "least_direct_gap_with_spin_orbit_eV": 2.04, "dimensions_of_bonding": 3, "is_polar": false, "nearest_neighbours_Å": {"Pt–H": 1.65, "Ba–H": 2.64}, "neighbours": {"Ba": "12 H (4 at 2.64 and 8 at 2.98 to 3.02 Å) [distorted BaH₁₂ cuboctahedron]", "Pt": "4 H (2 at 1.65 and 2 at 1.66 Å) [PtH₄ square]", "H1": "1 Pt at 1.65 Å and 4 Ba at 3.02 Å", "H2": "4 Ba at 2.64 Å", "H3": "1 Pt at 1.66 Å and 4 Ba (2 at 2.98 and 2 at 2.99 Å)"}, "shortest_distances_of_other_pairs_Å": {"Ba–Pt": 3.63}, "lowest_mixture_of_other_formulas": [{"formula": "BaPtH4", "space_group": "C2/c", "share_of_atoms": 0.667, "formation_energy_eV_per_atom": -0.656, "structure_is_from": "Alexandria"}, {"formula": "BaH2", "space_group": "Pnma", "share_of_atoms": 0.333, "formation_energy_eV_per_atom": -0.637, "structure_is_from": "the Materials Project"}], "energy_above_that_mixture_meV_per_atom": -21}, "structure": {"cell": {"a": 14.505, "b": 5.991, "c": 5.992}, "sites": [["Ba", "8d", 0.3584, 0, 0], ["Pt", "4a", 0, 0, 0], ["H", "8d", 0.114, 0, 0], ["H", "8e", 0.25, 0.2502, 0.25], ["H", "8f", 0, 0.1965, 0.1965]], "relaxed_in": "r²SCAN", "before_relaxation": {"source": "a calculated one from the Materials Project", "space_group": "Cmce", "cell": {"a": 14.593, "b": 6.023, "c": 6.022}, "sites": [["Ba", "8d", 0.3585, 0, 0], ["Pt", "4a", 0, 0, 0], ["H", "8d", 0.1135, 0, 0], ["H", "8e", 0.25, 0.2495, 0.25], ["H", "8f", 0, 0.1965, 0.1944]]}}, "notes_on_the_results": {"notes": ["The relaxed crystal is itself among the listed phases, one from the Materials Project, and the Materials Project or the COD lists a sample in its space group.", "No moments survive from a start with parallel spins.", "The band gap is indirect, from a point near k = (0.03, 0.25, 0.25) to a point near k = (1, 0, 0.45). The least direct gap lies at a point near k = (1, 0, 0.45). Here k is in the reciprocal axes of the conventional cell."]}, "run_times": {"relaxation_and_ground_state": ["r²SCAN single point, 3 runs (18 atoms): from 7 s (36 k-points) to 36 s (36 k-points, spin-polarised) on 4 vCPUs (AMD EPYC), summing to 74 s.", "r²SCAN relaxation (18 atoms, 36 k-points, 5 steps): 11 s on 4 vCPUs (AMD EPYC).", "r²SCAN single point with band energies, 3 runs (18 atoms, 36 k-points): from 7 s (bands at 63 k-points) to 8 s (bands at 64 k-points) on 16 vCPUs (AMD EPYC), summing to 23 s.", "r²SCAN single point with band energies (18 atoms, 36 k-points, bands at 7 k-points): 15 s on 4 vCPUs (AMD EPYC).", "r²SCAN+SOC single point with band energies (18 atoms, 36 k-points, bands at 14 k-points): 9 s on 16 vCPUs (AMD EPYC).", "Together these used 15 vCPU-minutes."]}}